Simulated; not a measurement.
{"formula": "W2C", "space_group": "Pbcn", "property": "core-level shift in X-ray photoemission", "of": {"line": "C 1s", "reference": "graphite, in space group 194"}, "method": {"name": "r²SCAN without spin–orbit coupling, with a core electron lifted to the Fermi level on one atom in a supercell of 48 atoms, and the valence electrons relaxed (ΔSCF). Our own script subtracts the reference crystal's result", "program": "VASP 6.6.1", "known_error": "In our tests on 43 lines of metals it missed the measured shifts by 0.3 eV on average, and Pd's and Pt's in intermetallics were about 0.6 too high."}, "notes": ["A positive shift is a higher binding energy than the reference's. The initial-state part is from the level's depth in the ground state, and the screening part is positive where the hole is screened less well than in the reference. Satellites, vibrations and surfaces are left out.", "The level's depth is from the crystal's own cell, and the screening part from two runs of the supercell with the same settings, with the hole and without. There the hole's atom is a species of its own, and the others may have softer PAW files.", "The reference was calculated at its measured structure."], "values": {"binding_energy_from_the_fermi_level_eV": 283.66, "binding_energy_shift_eV": -0.74, "initial_state_part_eV": 0.33, "screening_part_eV": -1.06, "counted_from": "the Fermi level", "reference_counted_from": "the Fermi level"}, "structure": {"cell": {"a": 4.716, "b": 6.079, "c": 5.207}, "sites": [["W", "8d", 0.244, 0.1232, 0.0811], ["C", "4c", 0, 0.3788, 0.25]], "relaxed_in": "r²SCAN", "starting_structure": "a calculated one from the Materials Project"}, "ground_state": {"method": "r²SCAN", "program": "our DFT code", "energy_above_hull_meV_per_atom": 110, "magnetic_order": "none"}, "run_times": {"this_property": ["VASP, r²SCAN ground state with its core levels, 2 runs: 23 s (4 atoms, 7,290 k-points) and 1.9 min (12 atoms, 588 k-points) on 16 vCPUs (AMD EPYC).", "VASP, r²SCAN ΔSCF core-level binding energy from a ground state and a core-hole run, 2 runs: 6.3 min (96 atoms, 48 k-points) and 8.4 min (48 atoms, 45 k-points) on 16 vCPUs (AMD EPYC).", "Together these used 4.5 vCPU-hours.", "Its runs, timed or not, include those on its reference."]}}